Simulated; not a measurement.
{"material": "amorphous Zn₄₆Sn₂₉Ga₂₀In₅ oxide", "family": "amorphous oxide semiconductors", "design": {"base": "Zn", "second": "Ga", "second_percent": 20, "third": "Sn", "third_percent": 29, "fourth": "In", "fourth_percent": 5}, "nominal_atomic_percent": {"Ga": 8.28, "In": 2.07, "O": 58.59, "Sn": 12.01, "Zn": 19.05}, "method": "The learned potential PET-MAD-S 1.6 cooled 6 melts of about 99 atoms (starting temperature 3200 to 3700 K) at 70 to 82 K/ps, with its pressure corrected to DFT's, to 45% of their starting temperature, and then to 300 K in a few ps. r²SCAN+rVV10 then relaxed each glass's atoms and volume at 0 K. Springs kept the hot anions from pairing. So fast a quench leaves more disorder than a real glass has, and the composition may really crystallise or unmix. VASP then calculated the cells in r²SCAN+rVV10 at one k-point, without spin. A cell counts as relaxed if no force is over 0.15 eV/Å. A learned potential proposes how the ions follow a strain or a field, and directions in which it slides are pinned. That can leave one cell's modulus a fifth too high. The moduli are Voigt's averages, an upper bound. Neighbours are counted within 1.32 times the cation's usual distance to its three nearest anions, and their means are over the cations. The mean bond length averages each kind of bond's median. The formation energy is from the elements' crystals and molecules, whose runs had their own cutoff and k-meshes, with no correction. The electrons' responses are plain r²SCAN's. ε∞ is from our DFT code, by perturbation theory on a 3×3×3 mesh, with the cells as VASP had relaxed them. The ions' part of κ is VASP's, with Born charges from a finite field at one k-point. The spectrum is VASP's, of independent electrons on a 3×3×3 mesh, with the empty bands raised by HSE06's shift. Tauc's line is fitted where α is 30,000 to 200,000 per cm, and no gap is given where it ends well below the cells' lowest transitions. The index is at 633 nm, from our DFT code's ε∞, with that spectrum's dispersion.", "check_against_measurements": {"summary": "Against measurements on dense films and bulk glasses of oxides and oxynitrides, this method's mean error, and its root-mean-square error in a change, were: density 1% low and 5% (45 cases); Young's modulus 18% low and 21% (29 cases); index 1% high and 3% (34 cases); dielectric constant κ 3% low and 37% (76 cases); Tauc gap 13% low and 23% (31 cases, and 1 with no value). Over amorphous materials of all sorts, they were 1% high and 2% for 50 bond lengths, and 1% high and 13% for 53 coordination numbers. No formation energy or thermal conductivity was compared. Those cases had ε∞ from VASP's finite field at one k-point, so the index and κ with our DFT code's ε∞ haven't been compared with measurements.", "properties": {"density": {"bar": "met", "least_change_taken_as_resolved": "12%"}, "Young's modulus": {"bar": "missed, with an error in a change of 21% (23% among films), against a bar of 11% and 64% for predicting no change", "least_change_taken_as_resolved": "26%"}, "refractive index": {"bar": "missed, with an error in a change of 4.1% among films, against a bar of 3.5% and 19% for predicting no change", "least_change_taken_as_resolved": "7%"}, "dielectric constant κ": {"bar": "missed, with an error in a change of 37% (45% among films), against a bar of 15% and 90% for predicting no change", "least_change_taken_as_resolved": "57%"}, "mean bond length": {"bar": "missed, with an error in a change of 2.7% among films, against a bar of 2% and 22% for predicting no change", "least_change_taken_as_resolved": "4%"}, "mean coordination number": {"bar": "missed, with an error in a change of 13% (15% among films), against a bar of 10% and 69% for predicting no change", "least_change_taken_as_resolved": "17%"}}}, "density_g_per_cm3": {"mean": 5.982, "standard_error": 0.035, "cells": 6}, "youngs_modulus_gpa": {"mean": 105.999, "standard_error": 5.479, "cells": 6}, "refractive_index": {"mean": 2.093, "standard_error": 0.011, "cells": 4}, "static_dielectric_constant": {"mean": 15.115, "standard_error": 1.281, "cells": 4}, "mean_coordination": {"mean": 4.886, "standard_error": 0.052, "cells": 6}, "mean_bond_length_angstrom": {"mean": 2.009, "standard_error": 0.004, "cells": 6}, "formation_energy_ev_per_atom": {"mean": -1.739, "standard_error": 0.006, "cells": 6}, "reuss_lower_bound_on_youngs_modulus_gpa": 97.66, "neighbours": {"Ga": {"O": {"number": 4.449, "median_distance_angstrom": 1.888}}, "In": {"O": {"number": 5.846, "median_distance_angstrom": 2.169}}, "O": {"Ga": {"number": 0.626, "median_distance_angstrom": 1.888}, "In": {"number": 0.218, "median_distance_angstrom": 2.169}, "Sn": {"number": 1.167, "median_distance_angstrom": 2.054}, "Zn": {"number": 1.443, "median_distance_angstrom": 2.0}}, "Sn": {"O": {"number": 5.718, "median_distance_angstrom": 2.054}}, "Zn": {"O": {"number": 4.442, "median_distance_angstrom": 2.0}}}, "notes_on_the_results": {"remarks": ["HSE06's highest filled and lowest empty levels at Γ, which may be a defect's, lie 2.60, 2.32, 2.52, 2.25 eV apart in the cells. It puts the six levels on each side of the gap 1.21 eV further apart, on average, than r²SCAN does.", "No Tauc gap is given, since the fitted line ends below the cells' lowest transitions.", "The cells' own indices are 2.074, 2.120, 2.076, 2.101, and those cells' mean density is 6.004 g/cm³."]}, "run_times": ["r²SCAN response to a field in our DFT code, 4 runs (99 atoms): 26 to 32 s each on one H100."]}